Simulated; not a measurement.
{"material": "β-Al₀.₇₅Ga₁.₂₅O₃/β-Ga₂O₃ on β-Al₀.₅Ga₁.₅O₃(010)", "family": "junctions of β-Ga₂O₃'s alloys", "design": {"substrate": "beta-Al0.5Ga1.5O3", "face": "010", "first": "beta-Al0.75Ga1.25O3", "second": "beta-Ga2O3"}, "junction": "β-Al₀.₇₅Ga₁.₂₅O₃/β-Ga₂O₃ on β-Al₀.₅Ga₁.₅O₃(010)", "structure": "β-gallia", "substrate": "β-Al₀.₅Ga₁.₅O₃", "face": "(010)", "method": {"program": "dft", "version": "0.2.0 for most permittivities and relaxations of superlattices", "settings": "PAW at 520 eV. Each layer is relaxed in r²SCAN as a strained bulk crystal. Its band edges are those of a dielectric-dependent hybrid, which is PBE0 with its share of exact exchange set once to the inverse of the layer's electronic permittivity in r²SCAN. r²SCAN adds the shifts from a finer k-mesh and from spin–orbit coupling. The potentials at the atoms of an r²SCAN superlattice line up the two layers, whose middles are held while the interfaces relax, and the barriers are the mean of its two interfaces'."}, "check_against_measurements": {"summary": "The barrier for electrons was compared with 10 measured junctions of β-(Al,Ga)₂O₃ on β-Ga₂O₃ (Bhuiyan et al., 2020, 2021 and 2023; Wakabayashi et al., 2018), each a valence offset from photoemission plus measured gaps, with up to 52% Al, which was rounded to eighths. Its mean error was 0.07 eV in a value and 0.12 eV in a change between two junctions, but nine of the ten come from one laboratory and are uncertain by 0.15 to 0.2 eV, and four are on (100), which isn't offered here since its calculated value depends by up to 0.2 eV on where the alloy's cell is cut. The barrier for holes, on which the type of alignment rests, failed its check, and the face's effect, alloys with In or more Al, other substrates and the gaps are unchecked.", "properties": {"barrier for electrons": {"bar": "met", "least_change_taken_as_resolved": "0.2 eV"}}, "failed": {"barrier for holes": "an error in a change of 0.133 eV, against a bar of 0.06 and 0.125 for predicting no change"}}, "warnings": "An alloy is one small ordered cell, the interfaces are undoped, and the atoms don't vibrate. Whether a layer could be grown, or would relax its strain, separate or take another structure, is untested.", "definitions": "The barrier for electrons is the second layer's conduction edge less the first's, and that for holes is the first's valence edge less the second's. Of the four methods, the last is the result, and the only one that the check against measurements speaks of. The substrate only sets the lattice in the plane. Strain is positive under tension, against a lattice that in an alloy is interpolated linearly between calculated ones.", "barriers_from_the_first_layer_into_the_second_eV": {"r²SCAN": {"electrons": -0.721, "holes": 0.218}, "HSE06": {"electrons": -0.689, "holes": 0.2}, "dielectric-dependent hybrid": {"electrons": -0.786, "holes": 0.034}, "that hybrid with spin–orbit coupling": {"electrons": -0.786, "holes": 0.033}}, "calculated_alignment": "between straddling and staggered, as one barrier is under 0.1 eV", "layers": [{"material": "β-Al₀.₇₅Ga₁.₂₅O₃", "is_an_ordered_model_of_an_alloy": true, "strains_along_the_cell_vectors_in_the_plane_percent": [0.4, 0.46], "principal_strains_in_the_plane_percent": [0.4, 0.48], "strain_along_the_growth_percent": -0.81, "mean_bonds_A": {"Al–O": 1.935, "Ga–O": 1.988, "Ga–O in tetrahedra": 1.844}, "electronic_permittivity_r2scan": 3.45, "share_of_exact_exchange": 0.29, "orbitals_of_the_edges_r2scan": {"valence": {"O 2p": 0.985, "Ga 4p": 0.005}, "conduction": {"O 2s": 0.307, "O 2p": 0.053, "Al 3s": 0.129, "Ga 4s": 0.496, "Ga 4p": 0.014}}, "gap_eV": {"r²SCAN": 3.63, "HSE06": 4.765, "dielectric-dependent hybrid": 5.911, "that hybrid with spin–orbit coupling": 5.912}, "structure_before_relaxing_A": {"symbols": ["O", "O", "O", "O", "O", "O", "O", "O", "O", "O", "O", "O", "Al", "Al", "Al", "Ga", "Ga", "Ga", "Ga", "Ga"], "cell": [[5.761, 0.0, 0.0], [-2.910677, 11.787965, 0.0], [0.0, 0.0, 2.983157]], "positions": [[0.153448, 1.945014, 0.0], [2.739896, 2.039318, 0.0], [0.036881, 5.846831, 0.0], [2.813442, 5.941134, 0.0], [0.110427, 9.748647, 0.0], [2.696875, 9.842951, 0.0], [4.26878, 0.047152, 1.491578], [1.565766, 3.854665, 1.491578], [4.152213, 3.948968, 1.491578], [-1.30189, 7.838997, 1.491578], [1.284557, 7.933301, 1.491578], [-1.418457, 11.740813, 1.491578], [2.962416, 4.007908, 0.0], [-0.112093, 7.780057, 0.0], [1.343246, 1.886074, 1.491578], [1.507077, 9.901891, 1.491578], [4.318034, 1.060917, 0.0], [-1.467711, 10.727048, 0.0], [-0.012373, 4.833066, 1.491578], [2.862695, 6.954899, 1.491578]]}, "structure_after_relaxing_A": {"symbols": ["O", "O", "O", "O", "O", "O", "O", "O", "O", "O", "O", "O", "Al", "Al", "Al", "Ga", "Ga", "Ga", "Ga", "Ga"], "cell": [[5.761, 0.0, 0.0], [-2.910677, 11.787965, 0.0], [0.0, 0.0, 2.966787]], "positions": [[0.211414, 1.956619, 0.0], [2.725374, 2.087708, 0.0], [0.024258, 5.882266, 0.0], [2.809977, 5.862163, 0.0], [0.081496, 9.694385, 0.0], [2.717696, 9.838119, 0.0], [4.272974, 0.055207, 1.483393], [1.576793, 3.831536, 1.483393], [4.103525, 3.952014, 1.483393], [-1.267443, 7.784532, 1.483393], [1.251488, 7.899414, 1.483393], [-1.410403, 11.830887, 1.483393], [2.930592, 4.011517, 0.0], [-0.104936, 7.744989, 0.0], [1.377729, 1.909043, 1.483393], [1.487856, 9.906498, 1.483393], [4.336124, 1.129476, 0.0], [-1.456069, 10.754822, 0.0], [-0.029177, 4.808006, 1.483393], [2.863963, 6.94045, 1.483393]]}}, {"material": "β-Ga₂O₃", "is_an_ordered_model_of_an_alloy": false, "strains_along_the_cell_vectors_in_the_plane_percent": [-0.83, -0.91], "principal_strains_in_the_plane_percent": [-0.95, -0.81], "strain_along_the_growth_percent": 0.55, "mean_bonds_A": {"Ga–O": 1.991, "Ga–O in tetrahedra": 1.839}, "electronic_permittivity_r2scan": 3.76, "share_of_exact_exchange": 0.266, "orbitals_of_the_edges_r2scan": {"valence": {"O 2p": 0.986, "Ga 4p": 0.005, "Ga 3d": 0.007}, "conduction": {"O 2s": 0.322, "O 2p": 0.01, "Ga 4s": 0.659, "Ga 4p": 0.008}}, "gap_eV": {"r²SCAN": 3.127, "HSE06": 4.277, "dielectric-dependent hybrid": 5.158, "that hybrid with spin–orbit coupling": 5.159}, "structure_before_relaxing_A": {"symbols": ["O", "O", "O", "O", "O", "O", "O", "O", "O", "O", "O", "O", "Ga", "Ga", "Ga", "Ga", "Ga", "Ga", "Ga", "Ga"], "cell": [[5.761, 0.0, 0.0], [-2.910677, 11.787965, 0.0], [0.0, 0.0, 3.055214]], "positions": [[0.153448, 1.945014, 0.0], [2.739896, 2.039318, 0.0], [0.036881, 5.846831, 0.0], [2.813442, 5.941134, 0.0], [0.110427, 9.748647, 0.0], [2.696875, 9.842951, 0.0], [4.26878, 0.047152, 1.527607], [1.565766, 3.854665, 1.527607], [4.152213, 3.948968, 1.527607], [-1.30189, 7.838997, 1.527607], [1.284557, 7.933301, 1.527607], [-1.418457, 11.740813, 1.527607], [2.962416, 4.007908, 0.0], [-0.112093, 7.780057, 0.0], [1.343246, 1.886074, 1.527607], [1.507077, 9.901891, 1.527607], [4.318034, 1.060917, 0.0], [-1.467711, 10.727048, 0.0], [-0.012373, 4.833066, 1.527607], [2.862695, 6.954899, 1.527607]]}, "structure_after_relaxing_A": {"symbols": ["O", "O", "O", "O", "O", "O", "O", "O", "O", "O", "O", "O", "Ga", "Ga", "Ga", "Ga", "Ga", "Ga", "Ga", "Ga"], "cell": [[5.761, 0.0, 0.0], [-2.910677, 11.787965, 0.0], [0.0, 0.0, 3.055749]], "positions": [[0.147411, 1.95062, 0.0], [2.735464, 2.037589, 0.0], [0.026306, 5.850513, 0.0], [2.824017, 5.937453, 0.0], [0.114859, 9.750376, 0.0], [2.702912, 9.837346, 0.0], [4.279355, 0.04347, 1.527875], [1.570197, 3.856394, 1.527875], [4.158251, 3.943363, 1.527875], [-1.307928, 7.844602, 1.527875], [1.280125, 7.931571, 1.527875], [-1.429032, 11.744495, 1.527875], [2.96342, 4.01699, 0.0], [-0.113097, 7.770975, -0.0], [1.342241, 1.876993, 1.527875], [1.508082, 9.910972, 1.527875], [4.314181, 1.061853, -0.0], [-1.463858, 10.726112, 0.0], [-0.00852, 4.83213, 1.527875], [2.858842, 6.955836, 1.527875]]}}], "superlattice": {"thicknesses_A": {"β-Al₀.₇₅Ga₁.₂₅O₃": 10.4, "β-Ga₂O₃": 10.7}, "atoms_held": [2, 5, 9, 12, 16, 19, 22, 25, 29, 32, 36, 39, 44, 47, 50, 53, 58, 61, 64, 67, 71, 74, 78, 81, 85, 88, 93, 96, 100, 103, 107, 110, 113, 116, 121, 124, 127, 130, 135, 138], "structure_before_relaxing_A": {"symbols": ["O", "O", "O", "O", "O", "O", "O", "O", "O", "O", "O", "O", "O", "O", "O", "O", "O", "O", "O", "O", "O", "O", "O", "O", "O", "O", "O", "O", "O", "O", "O", "O", "O", "O", "O", "O", "O", "O", "O", "O", "O", "O", "Al", "Al", "Al", "Al", "Al", "Al", "Al", "Al", "Al", "Al", "Ga", "Ga", "Ga", "Ga", "Ga", "Ga", "Ga", "Ga", "Ga", "Ga", "Ga", "Ga", "Ga", "Ga", "Ga", "Ga", "Ga", "Ga", "O", "O", "O", "O", "O", "O", "O", "O", "O", "O", "O", "O", "O", "O", "O", "O", "O", "O", "O", "O", "O", "O", "O", "O", "O", "O", "O", "O", "O", "O", "O", "O", "O", "O", "O", "O", "O", "O", "O", "O", "O", "O", "Ga", "Ga", "Ga", "Ga", "Ga", "Ga", "Ga", "Ga", "Ga", "Ga", "Ga", "Ga", "Ga", "Ga", "Ga", "Ga", "Ga", "Ga", "Ga", "Ga", "Ga", "Ga", "Ga", "Ga", "Ga", "Ga", "Ga", "Ga"], "cell": [[5.761, 0.0, 0.0], [-2.910677, 11.787965, 0.0], [0.0, 0.0, 21.078876]], "positions": [[0.211414, 1.956619, 0.0], [0.211414, 1.956619, 2.966787], [0.211414, 1.956619, 5.933574], [0.211414, 1.956619, 8.900361], [2.725374, 2.087708, 2.966787], [2.725374, 2.087708, 5.933574], [2.725374, 2.087708, 8.900361], [0.024258, 5.882266, 0.0], [0.024258, 5.882266, 2.966787], [0.024258, 5.882266, 5.933574], [0.024258, 5.882266, 8.900361], [2.809977, 5.862163, 2.966787], [2.809977, 5.862163, 5.933574], [2.809977, 5.862163, 8.900361], [0.081496, 9.694385, 0.0], [0.081496, 9.694385, 2.966787], [0.081496, 9.694385, 5.933574], [0.081496, 9.694385, 8.900361], [2.717696, 9.838119, 2.966787], [2.717696, 9.838119, 5.933574], [2.717696, 9.838119, 8.900361], [4.272974, 0.055207, 1.483393], [4.272974, 0.055207, 4.45018], [4.272974, 0.055207, 7.416967], [1.576793, 3.831536, 1.483393], [1.576793, 3.831536, 4.45018], [1.576793, 3.831536, 7.416967], [1.576793, 3.831536, 10.383754], [4.103525, 3.952014, 1.483393], [4.103525, 3.952014, 4.45018], [4.103525, 3.952014, 7.416967], [-1.267443, 7.784532, 1.483393], [-1.267443, 7.784532, 4.45018], [-1.267443, 7.784532, 7.416967], [-1.267443, 7.784532, 10.383754], [1.251488, 7.899414, 1.483393], [1.251488, 7.899414, 4.45018], [1.251488, 7.899414, 7.416967], [1.500274, 0.042922, 1.483393], [1.500274, 0.042922, 4.45018], [1.500274, 0.042922, 7.416967], [1.500274, 0.042922, 10.383754], [2.930592, 4.011517, 0.0], [2.930592, 4.011517, 2.966787], [2.930592, 4.011517, 5.933574], [2.930592, 4.011517, 8.900361], [-0.104936, 7.744989, 2.966787], [-0.104936, 7.744989, 5.933574], [-0.104936, 7.744989, 8.900361], [1.377729, 1.909043, 1.483393], [1.377729, 1.909043, 4.45018], [1.377729, 1.909043, 7.416967], [1.487856, 9.906498, 1.483393], [1.487856, 9.906498, 4.45018], [1.487856, 9.906498, 7.416967], [1.487856, 9.906498, 10.383754], [4.336124, 1.129476, 0.0], [4.336124, 1.129476, 2.966787], [4.336124, 1.129476, 5.933574], [4.336124, 1.129476, 8.900361], [-1.456069, 10.754822, 2.966787], [-1.456069, 10.754822, 5.933574], [-1.456069, 10.754822, 8.900361], [-0.029177, 4.808006, 1.483393], [-0.029177, 4.808006, 4.45018], [-0.029177, 4.808006, 7.416967], [2.863963, 6.94045, 1.483393], [2.863963, 6.94045, 4.45018], [2.863963, 6.94045, 7.416967], [2.863963, 6.94045, 10.383754], [0.147411, 1.95062, 11.911629], [0.147411, 1.95062, 14.967378], [0.147411, 1.95062, 18.023127], [2.735464, 2.037589, 11.911629], [2.735464, 2.037589, 14.967378], [2.735464, 2.037589, 18.023127], [2.735464, 2.037589, -0.0], [0.026306, 5.850513, 11.911629], [0.026306, 5.850513, 14.967378], [0.026306, 5.850513, 18.023127], [2.824017, 5.937453, 11.911629], [2.824017, 5.937453, 14.967378], [2.824017, 5.937453, 18.023127], [2.824017, 5.937453, -0.0], [0.114859, 9.750376, 11.911629], [0.114859, 9.750376, 14.967378], [0.114859, 9.750376, 18.023127], [2.702912, 9.837346, 11.911629], [2.702912, 9.837346, 14.967378], [2.702912, 9.837346, 18.023127], [2.702912, 9.837346, -0.0], [4.279355, 0.04347, 10.383755], [4.279355, 0.04347, 13.439504], [4.279355, 0.04347, 16.495253], [4.279355, 0.04347, 19.551002], [1.570197, 3.856394, 13.439504], [1.570197, 3.856394, 16.495253], [1.570197, 3.856394, 19.551002], [4.158251, 3.943363, 10.383755], [4.158251, 3.943363, 13.439504], [4.158251, 3.943363, 16.495253], [4.158251, 3.943363, 19.551002], [-1.307928, 7.844602, 13.439504], [-1.307928, 7.844602, 16.495253], [-1.307928, 7.844602, 19.551002], [1.280125, 7.931571, 10.383755], [1.280125, 7.931571, 13.439504], [1.280125, 7.931571, 16.495253], [1.280125, 7.931571, 19.551002], [-1.429032, 11.744495, 13.439504], [-1.429032, 11.744495, 16.495253], [-1.429032, 11.744495, 19.551002], [2.96342, 4.01699, 11.911629], [2.96342, 4.01699, 14.967378], [2.96342, 4.01699, 18.023127], [-0.113097, 7.770975, 11.911629], [-0.113097, 7.770975, 14.967378], [-0.113097, 7.770975, 18.023127], [-0.113097, 7.770975, -0.0], [1.342241, 1.876993, 10.383755], [1.342241, 1.876993, 13.439504], [1.342241, 1.876993, 16.495253], [1.342241, 1.876993, 19.551002], [1.508082, 9.910972, 13.439504], [1.508082, 9.910972, 16.495253], [1.508082, 9.910972, 19.551002], [4.314181, 1.061853, 11.911629], [4.314181, 1.061853, 14.967378], [4.314181, 1.061853, 18.023127], [-1.463858, 10.726112, 11.911629], [-1.463858, 10.726112, 14.967378], [-1.463858, 10.726112, 18.023127], [-1.463858, 10.726112, -0.0], [-0.00852, 4.83213, 10.383755], [-0.00852, 4.83213, 13.439504], [-0.00852, 4.83213, 16.495253], [-0.00852, 4.83213, 19.551002], [2.858842, 6.955836, 13.439504], [2.858842, 6.955836, 16.495253], [2.858842, 6.955836, 19.551002]]}, "structure_after_relaxing_A": {"symbols": ["O", "O", "O", "O", "O", "O", "O", "O", "O", "O", "O", "O", "O", "O", "O", "O", "O", "O", "O", "O", "O", "O", "O", "O", "O", "O", "O", "O", "O", "O", "O", "O", "O", "O", "O", "O", "O", "O", "O", "O", "O", "O", "Al", "Al", "Al", "Al", "Al", "Al", "Al", "Al", "Al", "Al", "Ga", "Ga", "Ga", "Ga", "Ga", "Ga", "Ga", "Ga", "Ga", "Ga", "Ga", "Ga", "Ga", "Ga", "Ga", "Ga", "Ga", "Ga", "O", "O", "O", "O", "O", "O", "O", "O", "O", "O", "O", "O", "O", "O", "O", "O", "O", "O", "O", "O", "O", "O", "O", "O", "O", "O", "O", "O", "O", "O", "O", "O", "O", "O", "O", "O", "O", "O", "O", "O", "O", "O", "Ga", "Ga", "Ga", "Ga", "Ga", "Ga", "Ga", "Ga", "Ga", "Ga", "Ga", "Ga", "Ga", "Ga", "Ga", "Ga", "Ga", "Ga", "Ga", "Ga", "Ga", "Ga", "Ga", "Ga", "Ga", "Ga", "Ga", "Ga"], "cell": [[5.761, 0.0, 0.0], [-2.910677, 11.787965, 0.0], [0.0, 0.0, 21.078876]], "positions": [[0.181122, 1.952495, 0.036858], [0.212839, 1.953336, 2.967855], [0.211414, 1.956619, 5.933574], [0.178566, 1.95455, 8.846353], [2.72707, 2.083295, 2.967106], [2.725374, 2.087708, 5.933574], [2.737524, 2.08789, 8.855178], [0.024466, 5.842136, -0.025995], [0.021666, 5.879135, 2.960155], [0.024258, 5.882266, 5.933574], [0.026661, 5.896126, 8.90487], [2.803318, 5.855741, 2.969592], [2.809977, 5.862163, 5.933574], [2.814331, 5.867013, 8.90717], [0.104728, 9.746823, -0.02459], [0.084244, 9.698839, 2.967268], [0.081496, 9.694385, 5.933574], [0.088069, 9.694926, 8.902962], [2.717469, 9.851451, 2.965265], [2.717696, 9.838119, 5.933574], [2.707674, 9.837219, 8.909946], [4.273551, 0.049197, 1.474064], [4.272974, 0.055207, 4.45018], [4.267042, 0.044702, 7.411902], [1.57713, 3.831001, 1.481402], [1.576793, 3.831536, 4.45018], [1.577485, 3.836906, 7.411614], [1.580378, 3.867571, 10.354553], [4.094553, 3.963782, 1.484464], [4.103525, 3.952014, 4.45018], [4.104443, 3.966211, 7.407481], [-1.299934, 7.802507, 1.533132], [-1.267443, 7.784532, 4.45018], [-1.267582, 7.789794, 7.41222], [-1.287787, 7.812604, 10.345893], [1.267246, 7.90984, 1.522773], [1.251488, 7.899414, 4.45018], [1.252878, 7.898105, 7.411754], [1.497829, 0.036157, 1.467209], [1.500274, 0.042922, 4.45018], [1.497961, 0.032648, 7.425904], [1.488689, -0.029204, 10.419443], [2.930435, 4.010212, -0.000609], [2.92999, 4.0087, 2.969351], [2.930592, 4.011517, 5.933574], [2.932465, 4.01406, 8.881984], [-0.099566, 7.747604, 2.981505], [-0.104936, 7.744989, 5.933574], [-0.096232, 7.755525, 8.886311], [1.382338, 1.903936, 1.489269], [1.377729, 1.909043, 4.45018], [1.381889, 1.903586, 7.40367], [1.497868, 9.90898, 1.474229], [1.487856, 9.906498, 4.45018], [1.487492, 9.90509, 7.417629], [1.495592, 9.905249, 10.409612], [4.320482, 1.106254, -0.022378], [4.339125, 1.121657, 2.960035], [4.336124, 1.129476, 5.933574], [4.320673, 1.105951, 8.903177], [-1.451707, 10.756438, 2.961574], [-1.456069, 10.754822, 5.933574], [-1.458291, 10.730659, 8.903124], [-0.030992, 4.795543, 1.480265], [-0.029177, 4.808006, 4.45018], [-0.026395, 4.812976, 7.421306], [2.85408, 6.924047, 1.48182], [2.863963, 6.94045, 4.45018], [2.866986, 6.93965, 7.4177], [2.860235, 6.94895, 10.387965], [0.142004, 1.972282, 11.917189], [0.147411, 1.95062, 14.967378], [0.144139, 1.972116, 18.027599], [2.734958, 2.048951, 11.91561], [2.735464, 2.037589, 14.967378], [2.735036, 2.044828, 18.025355], [2.736794, 2.087706, 0.02841], [0.021607, 5.838371, 11.92053], [0.026306, 5.850513, 14.967378], [0.016636, 5.834846, 18.028661], [2.825637, 5.938951, 11.920737], [2.824017, 5.937453, 14.967378], [2.817595, 5.925817, 18.014131], [2.815408, 5.872781, -0.027611], [0.109954, 9.740067, 11.916592], [0.114859, 9.750376, 14.967378], [0.113697, 9.748204, 18.022276], [2.703244, 9.823354, 11.923816], [2.702912, 9.837346, 14.967378], [2.702398, 9.842067, 18.017672], [2.713902, 9.836477, -0.029941], [4.279121, 0.051578, 10.406536], [4.278197, 0.039445, 13.443707], [4.279355, 0.04347, 16.495253], [4.283872, 0.059765, 19.545959], [1.57368, 3.858436, 13.44193], [1.570197, 3.856394, 16.495253], [1.580516, 3.86021, 19.595601], [4.133277, 3.945595, 10.339917], [4.158332, 3.939112, 13.437694], [4.158251, 3.943363, 16.495253], [4.121406, 3.939978, 19.607691], [-1.308666, 7.845211, 13.436611], [-1.307928, 7.844602, 16.495253], [-1.322631, 7.830193, 19.544834], [1.264538, 7.91273, 10.356062], [1.275718, 7.927692, 13.439225], [1.280125, 7.931571, 16.495253], [1.277475, 7.924891, 19.544361], [-1.430468, 11.750262, 13.44572], [-1.429032, 11.744495, 16.495253], [-1.42253, 11.763836, 19.530909], [2.971857, 4.023696, 11.901203], [2.96342, 4.01699, 14.967378], [2.969236, 4.01346, 18.035263], [-0.123965, 7.756608, 11.899763], [-0.113097, 7.770975, 14.967378], [-0.116169, 7.760837, 18.027756], [-0.127786, 7.756166, -0.007987], [1.343145, 1.891022, 10.392719], [1.343894, 1.88507, 13.441363], [1.342241, 1.876993, 16.495253], [1.341494, 1.890949, 19.55993], [1.504514, 9.903292, 13.445212], [1.508082, 9.910972, 16.495253], [1.504834, 9.913257, 19.538935], [4.313414, 1.071029, 11.927884], [4.314181, 1.061853, 14.967378], [4.315941, 1.069394, 18.016723], [-1.467559, 10.721936, 11.928365], [-1.463858, 10.726112, 14.967378], [-1.462648, 10.725015, 18.019028], [-1.46354, 10.751611, -0.021431], [-0.021158, 4.826136, 10.390744], [-0.007487, 4.825138, 13.446817], [-0.00852, 4.83213, 16.495253], [-0.026823, 4.803158, 19.549101], [2.856896, 6.958207, 13.444217], [2.858842, 6.955836, 16.495253], [2.846933, 6.929809, 19.549708]]}}, "run_times": ["r²SCAN relaxation of a strained layer in the DFT code, 2 runs (20 atoms): 24 to 35 s each on 16 vCPUs (AMD EPYC, Intel Xeon).", "r²SCAN bands and permittivity of a strained layer in the DFT code, 2 runs (20 atoms): 130 to 166 s each on 16 vCPUs (AMD EPYC, Intel Xeon).", "r²SCAN, HSE06, dielectric-dependent hybrid and spin–orbit levels of a strained layer in the DFT code, 2 runs (20 atoms): 64 to 115 s each on 16 vCPUs (AMD EPYC, Intel Xeon).", "r²SCAN relaxation of the superlattice (140 atoms): 103 s on 16 vCPUs (AMD EPYC)."]}